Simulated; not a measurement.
{"material": "rutile TiO₂ with 1 Sn for Ti in 8 formula units, as a (110) film clamped to the lattice of SnO₂", "wanted": "its permittivity, soft modes and gap, as a capacitor's dielectric", "series": ["rutile TiO₂ with 1 M for Ti in 8 formula units, as a (110) film clamped to the lattice of SnO₂: M changes", "rutile TiO₂ with 1 Sn for Ti in 8 formula units, as a (110) film clamped to the lattice of an electrode: the electrode changes", "rutile TiO₂ with 1 Sn for Ti in 8 formula units, as a (hkl) film clamped to the lattice of SnO₂: the film's plane changes"], "method": "Plane-wave PAW DFT in VASP 6.6.1 (a patched build, r10), at 0 K and without spin, in a neutral periodic cell, Ti₇SnO₁₆. It has a cutoff of 600 eV, mostly the GW potentials, a correction for Pulay stress, and 16 k-points, moved a quarter of a step off Γ. The learned potential PET-MAD searched for distortions from 33 shaken starts, and PBEsol relaxed its lowest 3 minima and went on from the lowest. Each functional relaxed the atoms and the lattice itself, and went on downhill wherever a vibration at Γ was unstable, alone or with a strain, whose stiffness was taken from the learned potential. So only distortions with this cell's period were tried. The film is a bulk cell with no surfaces, which can stretch and shear out of its plane. Its strain is counted from the stress-free cell's lattice in the same functional, with the shear that its dopants' order gives it, and is positive in tension. The electrode gives only its lattice, which is relaxed in that functional without spin. The misfit is between the two crystals' lattices, each averaged to its ideal phase's symmetry. Force constants are by central differences: along all 69 directions in PBEsol, and along the soft and polar ones (12 in r²SCAN+rVV10 and 13 in the LDA) in the others, with PBEsol's between the rest. Optical permittivities and Born charges are by perturbation theory, which VASP doesn't have for meta-GGAs. So each permittivity that is labelled r²SCAN+rVV10 has that functional's structure and forces, but PBEsol's optical part and Born charges on that structure. For fields of 1 MV/cm, the atoms are relaxed at fixed strain under the field's forces on their zero-field Born charges, with the symmetry that the field leaves. Gaps are on a finer mesh through Γ. A hybrid's is for the r²SCAN+rVV10 structure, as PBEsol's gap there plus the hybrid's change from it on a coarse mesh. The dielectric-dependent hybrid is PBE0 with its share of exact exchange set to 1 over PBEsol's mean optical permittivity there.", "definitions": "Permittivities are relative and at fixed strain, for one domain with classical ions at 0 K, and have no part from moving walls, hopping defects or carriers. a, b and c are the conventional axes of the ideal rutile structure, as this cell deforms them. Where it shears them, values along a, b and c are along the three perpendicular directions that lie nearest to them. A mean is a third of the trace. A numerical range is for every force constant being 0.1 eV/Å² stiffer or softer, and a permittivity is given as over a value where a direction that carries a dipole is too flat to resolve. The permittivity between two fields is the change in electric displacement over the change in field, each applied to the relaxed cell. An axis's soft mode is the lowest transverse vibration that gives at least a tenth of the ions' permittivity along it, or else the one that gives most. Where several give about a tenth, a slight change in the forces can change which that is. Even with no strain, a film's plane can split equal vibrations, and so their share. A negative frequency is an imaginary one. A polar distortion is one that allows a polarisation which the ions on their ideal sites wouldn't, and may be only a dopant's off-centring. Shifts are from the nearest ideal sites, less the anions' mean shift. Their polarisation has no part from the electrons, and includes that of the atoms that move around a dopant or vacancy, which isn't ferroelectricity. Space groups hold within 0.012 Å, and coordinations are Hoppe's effective ones. A cell's framework is the bonds of the cations on Ti's sites, up to 1.3 times each one's mean length. The cell counts as its phase while it keeps most of the ideal framework's bonds, gains few others, and keeps roughly its shape, so it may be tilted, distorted, or rebuilt around a dopant.", "known_errors": ["Against measurements, where the first method is judged by marks that were set beforehand. In these checks alone, a cell with any polar distortion counts as having a 1/ε of 0, since none of the measured crystals is ferroelectric.", "1/ε of rutile, anatase, SnO₂ and GeO₂ at room temperature, in r²SCAN+rVV10, PBEsol and the LDA: 7 values are off by a mean 27%, 31% and 21%, or with signs −23%, −31% and −19% (mark 20%). That misses.", "1/ε of rutile, titanates and BaZrO₃ under 50 K, in r²SCAN+rVV10, PBEsol and the LDA: 6 values are off by a mean 32%, 49% and 31%, or with signs −27%, −49% and −2.7% (mark 20%). That misses.", "1/ε between undoped oxides or their axes, in r²SCAN+rVV10, PBEsol and the LDA: 20 changes are off by 23%, 24% and 26% of their mean size (mark 50%); the sign is right in 20, 20 and 20 of 20 (mark 80%). That passes. Scored again afterwards, with each polar cell's own permittivity: 20 changes are off by 24%, 26% and 26% of their mean size; the sign is right in 20, 19 and 20 of 20.", "1/ε with doping or alloying, in rutile, perovskites and MgO, where Al in rutile has only a sign, in r²SCAN+rVV10, PBEsol and the LDA: 7 changes are off by 132%, 122% and 136% of their mean size (mark 50%); the sign is right in 8, 5 and 7 of 10 (mark 80%). That misses. Scored again afterwards, with each polar cell's own permittivity: 7 changes are off by 62%, 72% and 63% of their mean size; the sign is right in 8, 6 and 7 of 10.", "Anatase's soft mode under strain, with no measurement on strained rutile, in r²SCAN+rVV10, PBEsol and the LDA: 3 changes are off by 113%, 121% and 62% of their mean size (mark 50%); the sign is right in 3, 3 and 3 of 3 (mark 100%). That misses.", "SrTiO₃'s permittivity between ±1 MV/cm at room temperature, from a fit that is probably extrapolated, and which of two directions in rutile a field lowers more, in r²SCAN+rVV10, PBEsol and the LDA: 1 value is off by 39%, 54% and 17%, or with signs 39%, 54% and 17% (mark 30%); the sign is right in 1, 1 and 1 of 1 (mark 100%). That misses.", "Undoped oxides' soft modes at room temperature, in r²SCAN+rVV10, PBEsol and the LDA: 11 values are off by a mean 17%, 27% and 15%, or with signs −14%, −27% and −9% (mark 15%). That misses.", "Lattice constants from rutile to RuO₂, IrO₂ and SnO₂, in r²SCAN+rVV10, PBEsol and the LDA: 6 changes are off by 10%, 17% and 16% of their mean size (mark 20%); the sign is right in 6, 6 and 6 of 6 (mark 100%). That passes.", "Undoped oxides' lattice constants at room temperature, in r²SCAN+rVV10, PBEsol and the LDA: 12 values are off by a mean 0.2%, 0.3% and 1.2%, or with signs −0.2%, −0.3% and −1.2% (mark 0.5%). That passes.", "Undoped oxides' optical permittivity, which for the first method is PBEsol's on its structure, in r²SCAN+rVV10, PBEsol and the LDA: 7 values are off by a mean 15%, 16% and 15%, or with signs 15%, 16% and 15% (mark 10%). That misses.", "Undoped oxides' gaps, mostly optical ones, in HSE06, the dielectric-dependent hybrid, r²SCAN+rVV10, PBEsol and the LDA: 18 values are off by a mean 8%, 6%, 29%, 42% and 40%, or with signs −2.6%, 3.0%, −29%, −42% and −40% (mark 10%); 11 changes are off by 38%, 20%, 38%, 48% and 43% of their mean size (mark 50%); the sign is right in 10, 11, 10, 9 and 10 of 11 (mark 80%). That passes.", "Undoped rutile TiO₂ is much too soft here. Its permittivity in r²SCAN+rVV10 is about 270 along a and 440 along c, against a measured 90 and 167 at room temperature, and 115 and 251 at 4 K (Samara and Peercy). So it probably turns polar too readily with strain or dopants. In PBEsol even the stress-free crystal distorts, by its vibration at (½, ½, ¼), which the real one doesn't.", "A ferroelectric cell's permittivity is that of one frozen domain. So a dopant or strain that makes it more polar can lower it here, and yet raise it at room temperature, by bringing the Curie point nearer. No such permittivity has a check against measurements.", "A finer k-mesh moved a soft mode's force constant by up to 0.1 eV/Å² in rutile, anatase and SrTiO₃, which is about 3% of a permittivity of 100, and 30% of one of 1,000. Equivalent axes can differ by as much. Four cases were repeated whole on finer meshes, which moved their gaps by under 1%.", "In the first 63 repeats in Quantum ESPRESSO, with other potentials, PBEsol's 1/ε differed by a median 3%. Soft crystals differed more: KTaO₃'s permittivity was about 330 here and 2,500 there, and BaO's 109 and 75.", "A doped cell is one arrangement, and not an average over them. So the arrangement, and the cell's shape, can decide the sign of a change, and of a trend with the share.", "The learned potential slightly favours polar forms. Of the first 135 cells that were searched again from another seed, two ended lower, by 1 and 4 meV per formula unit. "], "doubts": ["Some of these results are doubtful; see the notes after them."], "mean_static_permittivity": {"r²SCAN+rVV10": 68.9, "LDA": 74.8}, "principal_static_permittivities": {"r²SCAN+rVV10": [50.1, 74.9, 81.7], "LDA": [55.2, 79.6, 89.6]}, "its_share_of_the_ions'_permittivity": {"r²SCAN+rVV10": [0.23, 0.23, 0.3], "LDA": [0.16, 0.16, 0.16]}, "gap_eV": {"r²SCAN+rVV10": 2.35, "LDA": 1.92, "HSE06": 3.59, "dielectric-dependent hybrid": 3.39}, "dielectric-dependent_hybrid's_share_of_exact_exchange": 0.152, "space_group": {"r²SCAN+rVV10": "Cm, with a polar distortion", "PBEsol": "Cm, with a polar distortion", "LDA": "Cm, with a polar distortion"}, "a_b_c_A": {"r²SCAN+rVV10": [4.606, 4.606, 3.201], "LDA": [4.567, 4.567, 3.192]}, "angles_deg": {"r²SCAN+rVV10": [90.0, 90.0, 93.7], "LDA": [90.0, 90.0, 94.0]}, "volume_per_formula_unit_A3": {"r²SCAN+rVV10": 33.88, "LDA": 33.21}, "polarisation_of_the_ions'_shifts_by_formal_charges_uC_per_cm2": {"r²SCAN+rVV10": 25.8, "LDA": 29.9}, "as_a_film": {"electrode's_a_c_A": {"r²SCAN+rVV10": [4.747, 3.201], "LDA": [4.724, 3.192]}, "strain_of_a_c_that_sets_the_plane_percent": {"r²SCAN+rVV10": [2.98, 7.32], "LDA": [3.21, 8.1]}, "mean_stress_in_the_plane_GPa": {"r²SCAN+rVV10": 15.1, "LDA": 16.3}, "energy_over_the_stress-free_cell_meV_per_formula_unit": {"r²SCAN+rVV10": 208.3, "LDA": 243.3}}, "what_explains_them_in_r²SCAN+rVV10": {"by_element": {"Ti": {"mean_bond_A": 1.94, "shortest_bond_A": 1.75, "coordination": 4.9, "largest_shift_A": 0.35}, "Sn": {"mean_bond_A": 2.088, "shortest_bond_A": 2.072, "coordination": 6.0, "largest_shift_A": 0.07}, "O": {"largest_shift_A": 0.17}}, "framework's_bonds": {"ideal": 48, "lost": 2, "new": 0}, "valence_edge": {"over_the_mean_potential_at_the_oxygen_cores_eV": 122.65, "elements'_shares": {"O": 0.99}}, "conduction_edge": {"over_the_mean_potential_at_the_oxygen_cores_eV": 125.0, "elements'_shares": {"Ti": 0.87, "O": 0.08, "Sn": 0.05}}}, "changes": {"from": "rutile TiO₂ with 1 Sn for Ti in 8 formula units, as a (110) film at 0% biaxial strain", "1000 over the mean static permittivity": {"r²SCAN+rVV10": 10.7, "LDA": 10.5, "methods_agree_on_the_sign": "yes"}, "the gap, in eV": {"r²SCAN+rVV10": 0.06, "LDA": 0.05, "HSE06": 0.06, "dielectric-dependent hybrid": 0.18, "methods_agree_on_the_sign": "too close to tell"}}, "r²SCAN+rVV10_structure": {"cell_A": [[4.454, 4.454, 0.0], [4.753, -4.753, 0.0], [-4.603, 0.149, -6.401]], "fractional_positions": {"Ti": "0.3832 0.8470 0.7664; 0.8722 0.4078 0.7445; 0.2371 0.2229 0.4743; 0.6279 0.1050 0.2559; 0.9849 0.0189 0.9698; 0.7357 0.7232 0.4715; 0.4829 0.4509 0.9657", "Sn": "0.1270 0.6206 0.2541", "O": "0.3718 0.1792 0.7435; 0.3807 0.5764 0.7614; 0.0585 0.7482 0.5167; 0.4582 0.7482 0.5167; 0.1212 0.3065 0.2423; 0.1377 0.9388 0.2753; 0.1952 0.5063 0.9930; 0.8822 0.0880 0.7644; 0.8755 0.6867 0.7509; 0.5578 0.2659 0.5035; 0.9457 0.2659 0.5035; 0.6209 0.4415 0.2417; 0.3093 0.9984 0.0063; 0.6969 0.9984 0.0063; 0.6396 0.8493 0.2793; 0.7979 0.5063 0.9930"}}, "notes_on_the_results": {"doubts": ["In PBEsol a vibration that carries a dipole is so soft that the static permittivity normal to the film is uncertain by more than 20%.", "In r²SCAN+rVV10, PBEsol and the LDA the cell is polar, so its permittivity may be a frozen ferroelectric's, and far from that at room temperature."]}, "run_times": ["a search with the learned potential PET-MAD, 3 runs (12 to 24 atoms): 35 to 127 s each on 16 vCPUs (AMD EPYC).", "PBEsol relaxation in VASP, 7 runs (12 to 24 atoms): 196 to 577 s each on 16 vCPUs (AMD EPYC, Intel Xeon).", "PBEsol forces on displaced atoms in VASP, 12 runs (24 atoms): 658 to 1,558 s each on 16 vCPUs (AMD EPYC, Intel Xeon).", "r²SCAN+rVV10 relaxation in VASP, 3 runs (12 to 24 atoms): 706 to 1,260 s each on 16 vCPUs (AMD EPYC, Intel Xeon).", "PBEsol permittivity and Born charges by perturbation theory in VASP, 3 runs (24 atoms): 1,241 to 1,631 s each on 16 vCPUs (AMD EPYC, Intel Xeon).", "r²SCAN+rVV10 forces on displaced atoms in VASP, 10 runs (24 atoms): 677 to 1,159 s each on 16 vCPUs (AMD EPYC, Intel Xeon).", "r²SCAN+rVV10 relaxation under constant forces in VASP (24 atoms): 1,816 s on 16 vCPUs (AMD EPYC).", "r²SCAN+rVV10 levels on a fine mesh in VASP (24 atoms): 556 s on 16 vCPUs (AMD EPYC).", "PBEsol relaxation under constant forces in VASP (24 atoms): 590 s on 16 vCPUs (AMD EPYC).", "PBEsol levels on a fine mesh in VASP, 3 runs (24 atoms): 206 to 345 s each on 16 vCPUs (AMD EPYC, Intel Xeon).", "LDA relaxation in VASP, 3 runs (12 to 24 atoms): 391 to 656 s each on 16 vCPUs (AMD EPYC).", "LDA forces on displaced atoms in VASP, 5 runs (24 atoms): 340 to 1,683 s each on 16 vCPUs (AMD EPYC, Intel Xeon).", "LDA permittivity and Born charges by perturbation theory in VASP (24 atoms): 1,187 s on 16 vCPUs (AMD EPYC).", "LDA relaxation under constant forces in VASP (24 atoms): 460 s on 16 vCPUs (AMD EPYC).", "LDA levels on a fine mesh in VASP (24 atoms): 258 s on 16 vCPUs (AMD EPYC).", "HSE06 single point in VASP, 2 runs (24 atoms): 717 to 847 s each on 32 vCPUs (AMD EPYC, Intel Xeon).", "dielectric-dependent hybrid single point in VASP (24 atoms): 575 s on 32 vCPUs (AMD EPYC)."]}